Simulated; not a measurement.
{"formula": "RbZrVF7", "space_group": "Cmcm", "property": "orbital make-up of the electronic states", "method": {"name": "r²SCAN+U (U = 1 eV on V), with Löwdin's projections of the states", "program": "our DFT code", "known_error": "In our tests on eleven compounds of Cr to Ni, VASP's U, which acts on other orbitals than our DFT code's, gave the d states 1 to 9 points more of the valence edge, in one made the lowest empty state another band's, and moved the d states' centre up by up to 0.4 eV and the anion's p down by up to 0.6 in the five where those were compared, while another choice of orbitals often changes a share by 10 to 60% of itself."}, "notes": ["Our DFT code projects the states on free atoms' orbitals, made orthogonal by Löwdin's method, and our own script averages over energy, so counts and shares are approximate.", "A shell's centre is the mean energy of the middle 80% of its filled states, over all its element's atoms, and its marks are the means around their 10% and 90% points. Its count includes its share of the bonds, so a formally empty shell has one too.", "What a shell has below the lowest energy that is counted, as in the 2s bands of N, O and F, is left out, so its count can be short.", "Energies are from the valence-band top, and states are counted down to −12 eV, or −17 for Rb 4p. A shell may have gaps between its marks, so its centre is a mean and needn't be a level. Weight in a distant band can pull a mark far out, and the centre too.", "The U lowers the filled states of the shell that it acts on and raises the empty ones, so these figures depend on its size.", "The shares of the highest filled and the lowest empty state are means over any states that are degenerate with them. Those within 0.3 eV can differ, since a flatter band nearby can outweigh that state.", "The rest of the states lies in shells that aren't named, such as most elements' outer s, or in no orbital, as between the atoms. Most metals' empty p shells aren't projected on, so their neighbours' counts and shares take in part of that weight.", "These states are calculated without spin–orbit coupling, which would split Rb 4p.", "The remaining notes are on the crystal's structure and ground state.", "In our tests on five chlorides and bromides, the gap in r²SCAN with a U was up to 1.5 eV too narrow. We have tested no fluoride, whose gap may be several eV too narrow.", "r²SCAN+U can choose the wrong magnetic order, or give one to a crystal that really has none."], "values": {"filled_shells": {"Rb 4p": {"electrons_per_atom": 6.0, "centre_eV": -11.2, "lower_mark_eV": -11.3, "upper_mark_eV": -10.9}, "Zr 4d": {"electrons_per_atom": 1.5, "centre_eV": -7.44, "lower_mark_eV": -8.4, "upper_mark_eV": -5.9}, "V 3d": {"electrons_per_atom": 3.3, "centre_eV": -0.85, "lower_mark_eV": -6.7, "upper_mark_eV": 0.0}, "F 2p": {"electrons_per_atom": 5.6, "centre_eV": -6.34, "lower_mark_eV": -7.8, "upper_mark_eV": -5.1}}, "shares_within_0.3_eV_of_the_valence_band_top_percent": {"V 3d": 91, "F 2p": 7, "Zr 4d": 1, "the rest": 1}, "shares_within_0.3_eV_of_the_conduction_band_bottom_percent": {"Zr 4d": 81, "F 2p": 14, "V 3d": 2, "the rest": 3}, "shares_of_the_highest_filled_state_percent": {"V 3d": 89, "F 2p": 9, "Zr 4d": 1, "the rest": 1}, "shares_of_the_lowest_empty_state_percent": {"Zr 4d": 81, "F 2p": 12, "V 3d": 3, "the rest": 4}}, "structure": {"cell": {"a": 6.589, "b": 11.235, "c": 8.202}, "sites": [["Rb", "4a", 0, 0, 0], ["Zr", "4c", 0, 0.3153, 0.25], ["V", "4c", 0, 0.6819, 0.25], ["F", "4c", 0, 0.499, 0.25], ["F", "8f", 0, 0.3103, 0.4975], ["F", "8g", 0.184, 0.1611, 0.25], ["F", "8g", 0.1982, 0.8642, 0.25]], "relaxed_in": "r²SCAN+U (U = 1 eV on V)", "starting_structure": "a calculated one from the Open Quantum Materials Database"}, "ground_state": {"method": "r²SCAN+U", "program": "our DFT code", "energy_above_hull_meV_per_atom": 23, "magnetic_order": "antiferromagnetic"}, "notes_on_the_results": {"notes": ["The highest energy at which Rb 4p holds most of the states is −10.95 eV, and the next band begins 2.10 eV above that.", "The remaining notes are on the crystal's structure and ground state.", "Another structure of this formula, one built by analogy with a form of KZrVF₇, in space group Pnna, lies 20 meV per atom below the crystal."]}, "run_times": {"this_property": ["Our DFT code, r²SCAN+U single point with density of states (20 atoms, 75 k-points, 700-point k-mesh for the density of states, spin-polarised): 2.4 min on 16 vCPUs (Intel Xeon)."]}}